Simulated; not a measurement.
{"formula": "AgIn(SO4)2", "space_group": "C2/m", "property": "Seebeck coefficient against doping and temperature", "of": {"carriers": "holes"}, "method": {"name": "Boltzmann equation at a constant relaxation time, on r²SCAN's bands with spin–orbit coupling", "program": "The DFT code and BoltzTraP2 26.3.1", "known_error": "In our only tests with gaps over 1 eV in r²SCAN, on three oxides and TiCoSb, whose gaps reach 2.2 eV, it fell short of all 14 measured coefficients, typically by a third."}, "notes": ["BoltzTraP2 interpolated the bands from 210 k-points that symmetry leaves distinct, and misses further points near the edges by about 1 meV.", "Each mass is that of one parabolic band with as many holes and the same conductivity or Seebeck coefficient.", "The values without an axis are for grains of all orientations side by side. In so low a symmetry the axes are the conductivity's principal ones, which are found anew at each doping and temperature.", "While one sign of carrier conducts, the coefficient depends on how the relaxation time changes with energy, and not on its length. The second set of values has scattering in proportion to the density of states, which in doped crystals missed measurements by more, nearly always falling short, and sometimes had the wrong sign.", "Doping only moves the Fermi level in the static crystal's bands, which is crude at 10²¹ per cm³. Phonon drag and polarons are left out, and whether the crystal can be so doped or so heated isn't calculated.", "The remaining notes are on the crystal's structure and ground state.", "r²SCAN puts Cu's and Ag's filled d levels too high, so such a compound's gap is typically 0.8 to 1.5 eV too narrow, and can close."], "caution": "Some of these results are doubtful; see the notes after them.", "values": {"net_doping_per_cm3": [1e+18, 1e+19, 1e+20, 1e+21], "seebeck_coefficient_microvolt_per_K": {"300 K": [783, 585, 386, 186], "600 K": [811, 613, 414, 211], "900 K": [824, 625, 426, 224]}, "seebeck_coefficient_with_scattering_by_density_of_states_microvolt_per_K": {"300 K": [786, 588, 390, 198], "600 K": [828, 630, 431, 230], "900 K": [840, 641, 443, 241]}, "seebeck_coefficient_by_axis_microvolt_per_K": {"best conducting": {"300 K": [796, 597, 399, 198], "600 K": [819, 621, 422, 219], "900 K": [831, 632, 433, 231]}, "second": {"300 K": [767, 569, 370, 170], "600 K": [799, 601, 402, 199], "900 K": [810, 611, 412, 209]}, "third": {"300 K": [807, 608, 409, 204], "600 K": [824, 625, 426, 224], "900 K": [847, 648, 450, 250]}}, "conductivity_over_relaxation_time_1e18_per_ohm_m_s": {"300 K": [0.0037, 0.037, 0.37, 3.4], "600 K": [0.0026, 0.026, 0.26, 2.5], "900 K": [0.002, 0.02, 0.2, 1.9]}, "conductivity_over_relaxation_time_by_axis_1e18_per_ohm_m_s": {"best conducting": {"300 K": [0.0053, 0.053, 0.52, 5.0], "600 K": [0.004, 0.04, 0.4, 3.9], "900 K": [0.0032, 0.032, 0.32, 3.1]}, "second": {"300 K": [0.0052, 0.052, 0.51, 4.6], "600 K": [0.0033, 0.033, 0.32, 3.0], "900 K": [0.0024, 0.024, 0.24, 2.2]}, "third": {"300 K": [0.00074, 0.0074, 0.074, 0.72], "600 K": [0.0006, 0.006, 0.059, 0.57], "900 K": [0.0005, 0.005, 0.05, 0.48]}}, "fermi_level_below_the_valence_band_top_eV": {"300 K": [-0.19, -0.13, -0.07, 0.0], "600 K": [-0.42, -0.3, -0.18, -0.05], "900 K": [-0.65, -0.48, -0.3, -0.11]}, "conductivity_mass_in_electron_masses": {"300 K": [7.6, 7.6, 7.6, 8.2], "600 K": [11, 11, 11, 11], "900 K": [14, 14, 14, 15]}, "seebeck_mass_in_electron_masses": {"300 K": [9.4, 9.4, 9.3, 8.5], "600 K": [5.9, 5.8, 5.8, 5.3], "900 K": [4.3, 4.3, 4.3, 3.9]}, "highest_power_factor_over_relaxation_time_1e10_W_per_m_K2_s": {"300 K": 12, "600 K": 11, "900 K": 9.6}, "doping_at_that_power_factor_per_cm3": {"300 K": 1e+21, "600 K": 1e+21, "900 K": 1e+21}, "seebeck_coefficient_at_that_power_factor_microvolt_per_K": {"300 K": 190, "600 K": 211, "900 K": 224}, "gap_of_these_bands_eV": 2.85}, "structure": {"cell": {"a": 8.226, "b": 5.336, "c": 7.407, "beta": 89.82}, "sites": [["Ag", "2a", 0, 0, 0], ["In", "2c", 0, 0, 0.5], ["S", "4i", 0.359, 0, 0.2761], ["O", "4i", 0.2519, 0, 0.4375], ["O", "4i", 0.2747, 0, 0.1057], ["O", "8j", 0.0336, 0.2733, 0.711]], "relaxed_in": "r²SCAN", "starting_structure": "a calculated one, made by putting other elements into a structure from the Materials Project or the Crystallography Open Database and relaxing it with the learned potential PET-OMat"}, "ground_state": {"method": "r²SCAN", "program": "dft", "energy_above_hull_meV_per_atom": 4, "magnetic_order": "none"}, "notes_on_the_results": {"notes": ["The holes are so heavy that they may hop rather than move in bands, which the calculation assumes.", "The bands have a gap of 2.85 eV, against a gap of 2.90 eV without spin–orbit coupling.", "Within 0.3 eV of their top, the valence bands have maxima at the zone-boundary point k = (0.5, 0.5, 0) (one valley) and at the zone-boundary point k = (1, 0, 0) (one valley, 0.26 eV lower). Here k is in the reciprocal axes of the conventional cell. Valleys with a barrier of under 15 meV between them count as one.", "The highest power factor is sought among the dopings of 10¹⁷ to 10²¹ per cm³ that give the coefficient the carriers' own sign, and leave the Fermi level within 0.5 eV of the gap. At 600 and 900 K it is still rising at one of those limits."]}, "run_times": {"this_property": ["r²SCAN+SOC single point with band energies, 3 runs (12 atoms, 63 k-points): from 12 s (bands at 46 k-points) to 19 s (bands at 132 k-points) on 16 vCPUs (AMD EPYC), summing to 47 s.", "BoltzTraP2, band interpolation and Boltzmann transport (12 atoms, 6 bands, 210 irreducible k-points): 7 s on 4 vCPUs (AMD EPYC).", "BoltzTraP2, band interpolation and search for valleys (12 atoms, 6 bands, 210 irreducible k-points): 4 s on 4 vCPUs (AMD EPYC).", "Together these used 13 vCPU-minutes."]}}